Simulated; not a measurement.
{"series": "Ions by the loss of NMe3 from Al(NMe3)X3, in the gas", "what_changes": "the ligand X", "about": "These values are gathered from the members' own records, and the series may have further members that aren't given here. A pair of members is compared in the methods that have both. The methods disagree on it if two put it in opposite orders, each by more than any stated margin, and it's otherwise too close to tell if one is within that margin. Signs are counted likewise. A percentage is null where the mean size is within the margin. Agreement between methods doesn't show that they're right.", "quantities": [{"quantity": "the threshold at 0 K of dissociative ionisation, in eV", "methods_and_checks": ["A threshold is the least energy that an electron has to bring for the parts at rest, with no barrier or resonance calculated, and a negative one means that the step gives out energy. Single points in PySCF, in a triple-zeta basis with diffuse functions (quadruple zeta for CCSD(T)), on ωB97X-D3(BJ) structures, with a shared spin–orbit shift and, unless the value is vertical, zero-point energy. A member may never have been made. Each ion has the lowest form that any start reached. Other isomers weren't searched for, and may lie lower. The check that follows covers only the members that are marked as within it. On 16 measured thresholds of dissociative ionisation (of halomethanes, three hydrides and three carbonyls), ωB97M-V is off by a mean of 0.25 eV (2.1%), which passes the limit of 3% that was set beforehand, as do its trends."], "members": [{"member": "e⁻ + AlH3(NMe3) → AlH3⁺ + NMe3 + 2 e⁻ (X = H)", "ωB97M-V": 11.74, "PBE0-D3(BJ)": 11.59, "r²SCAN-D4": 11.57, "B2GP-PLYP-D3(BJ)": 11.7, "CCSD(T)": 11.87}, {"member": "e⁻ + AlMe3(NMe3) → AlMe3⁺ + NMe3 + 2 e⁻ (X = Me)", "ωB97M-V": 10.07, "PBE0-D3(BJ)": 9.89, "r²SCAN-D4": 9.82, "B2GP-PLYP-D3(BJ)": 10.04, "CCSD(T)": 10.22}, {"member": "e⁻ + AlCl3(NMe3) → AlCl3⁺ + NMe3 + 2 e⁻ (X = Cl)", "ωB97M-V": 13.27, "PBE0-D3(BJ)": 13.06, "r²SCAN-D4": 12.97, "B2GP-PLYP-D3(BJ)": 13.32, "CCSD(T)": 13.46}], "agreement": {"margin": 0.05, "all methods": {"on_each_member's_sign": {"agree": 3, "disagree": 0}, "on_each_pair's_order": {"agree": 3, "disagree": 0}}, "PBE0-D3(BJ) against ωB97M-V": {"on_each_member's_sign": {"agree": 3, "disagree": 0}, "on_each_pair's_order": {"agree": 3, "disagree": 0}, "mean_difference": -0.18, "mean_absolute_difference_as_percent_of_the_mean_size": 1.5, "mean_absolute_difference_in_changes_between_members_as_percent_of_their_mean_size": 1.9}, "r²SCAN-D4 against ωB97M-V": {"on_each_member's_sign": {"agree": 3, "disagree": 0}, "on_each_pair's_order": {"agree": 3, "disagree": 0}, "mean_difference": -0.24, "mean_absolute_difference_as_percent_of_the_mean_size": 2.1, "mean_absolute_difference_in_changes_between_members_as_percent_of_their_mean_size": 4.1}, "B2GP-PLYP-D3(BJ) against ωB97M-V": {"on_each_member's_sign": {"agree": 3, "disagree": 0}, "on_each_pair's_order": {"agree": 3, "disagree": 0}, "mean_difference": -0.00667, "mean_absolute_difference_as_percent_of_the_mean_size": 0.3, "mean_absolute_difference_in_changes_between_members_as_percent_of_their_mean_size": 2.8}, "CCSD(T) against ωB97M-V": {"on_each_member's_sign": {"agree": 3, "disagree": 0}, "on_each_pair's_order": {"agree": 3, "disagree": 0}, "mean_difference": 0.157, "mean_absolute_difference_as_percent_of_the_mean_size": 1.3, "mean_absolute_difference_in_changes_between_members_as_percent_of_their_mean_size": 1.9}}}, {"quantity": "the threshold at 0 K of dissociative attachment, with the electron on what remains, in eV", "methods_and_checks": ["A threshold is the least energy that an electron has to bring for the parts at rest, with no barrier or resonance calculated, and a negative one means that the step gives out energy. Single points in PySCF, in a triple-zeta basis with diffuse functions (quadruple zeta for CCSD(T)), on ωB97X-D3(BJ) structures, with a shared spin–orbit shift and, unless the value is vertical, zero-point energy. A member may never have been made. Each ion has the lowest form that any start reached. Other isomers weren't searched for, and may lie lower. Thresholds of attachment aren't checked against measurements."], "members": [{"member": "e⁻ + AlH3(NMe3) → AlH3⁻ + NMe3 (X = H)", "ωB97M-V": 1.11, "PBE0-D3(BJ)": 0.88, "r²SCAN-D4": 0.84, "B2GP-PLYP-D3(BJ)": 1.11, "CCSD(T)": 1.05}, {"member": "e⁻ + AlMe3(NMe3) → AlMe3⁻ + NMe3 (X = Me)", "ωB97M-V": 1.37, "PBE0-D3(BJ)": 1.14, "r²SCAN-D4": 1.11, "B2GP-PLYP-D3(BJ)": 1.31, "CCSD(T)": 1.27}, {"member": "e⁻ + AlCl3(NMe3) → AlCl3⁻ + NMe3 (X = Cl)", "ωB97M-V": 0.65, "PBE0-D3(BJ)": 0.42, "r²SCAN-D4": 0.38, "B2GP-PLYP-D3(BJ)": 0.61, "CCSD(T)": 0.6}], "agreement": {"margin": 0.05, "all methods": {"on_each_member's_sign": {"agree": 3, "disagree": 0}, "on_each_pair's_order": {"agree": 3, "disagree": 0}}, "PBE0-D3(BJ) against ωB97M-V": {"on_each_member's_sign": {"agree": 3, "disagree": 0}, "on_each_pair's_order": {"agree": 3, "disagree": 0}, "mean_difference": -0.23, "mean_absolute_difference_as_percent_of_the_mean_size": 22.0, "mean_absolute_difference_in_changes_between_members_as_percent_of_their_mean_size": 0.0}, "r²SCAN-D4 against ωB97M-V": {"on_each_member's_sign": {"agree": 3, "disagree": 0}, "on_each_pair's_order": {"agree": 3, "disagree": 0}, "mean_difference": -0.267, "mean_absolute_difference_as_percent_of_the_mean_size": 25.6, "mean_absolute_difference_in_changes_between_members_as_percent_of_their_mean_size": 1.4}, "B2GP-PLYP-D3(BJ) against ωB97M-V": {"on_each_member's_sign": {"agree": 3, "disagree": 0}, "on_each_pair's_order": {"agree": 3, "disagree": 0}, "mean_difference": -0.0333, "mean_absolute_difference_as_percent_of_the_mean_size": 3.2, "mean_absolute_difference_in_changes_between_members_as_percent_of_their_mean_size": 8.3}, "CCSD(T) against ωB97M-V": {"on_each_member's_sign": {"agree": 3, "disagree": 0}, "on_each_pair's_order": {"agree": 3, "disagree": 0}, "mean_difference": -0.07, "mean_absolute_difference_as_percent_of_the_mean_size": 6.7, "mean_absolute_difference_in_changes_between_members_as_percent_of_their_mean_size": 6.9}}}]}